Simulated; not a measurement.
{"series": "The electrode's outermost Ti site at interface 1, in a stack of monoclinic HfO₂(010) between TiN(001) electrodes, by what takes it", "what_changes": "what takes it", "about": "These values are gathered from the members' own records, and the series may have further members that aren't given here. A pair of members is compared in the methods that have both. The methods disagree on it if two put it in opposite orders, each by more than any stated margin, and it's otherwise too close to tell if one is within that margin. Signs are counted likewise. A percentage is null where the mean size is within the margin. Agreement between methods doesn't show that they're right.", "quantities": [{"quantity": "the formation energy at the electrode's Fermi level, with atoms from their elements, in eV", "methods_and_checks": ["Plane-wave PAW DFT, with waves that fade out about a cutoff of 510 eV and end at 561, a shifted 2×2×1 k-mesh and 0.2 eV of Gaussian smearing, extrapolated to none. The meta-GGA r²SCAN relaxed all the atoms, and so did the screened hybrid HSE06 for a defect that was put over 3.5 Å into the oxide. The other values, with the meta-GGA LAK's and the GGA PBEsol's, are single points on r²SCAN's structures. Each functional's last run had a search for lower electronic states, and a free spin unless a note says otherwise. A hybrid gives the oxide the widest gap of these, and is the least suited to the metal. Against 10 measured barriers for electrons, in stacks with stoichiometric interfaces, HSE06 was 1.34 eV off on average (42% of their size), mostly too low. That failed our check, as it did no better between like cases than predicting no change. Against 8 measured barriers for electrons, in stacks with oxidised interfaces, HSE06 was 0.80 eV off on average (25% of their size), mostly too low. That failed our check, as it did no better between like cases than predicting no change. A defect's shift of the barrier had the measured sign in 9 of 9 cases in HSE06, as a median over sites, though 7 of those medians were under 0.1 eV. No formation energy or size of a shift was checked. The cell is neutral, so any charge on the defect comes from the electrodes, whose Fermi level sets it. Every value is for this cell's 9.4 × 10¹³ defects per cm², with no correction to a lone defect. Inside the oxide that density favours smaller charges, lowers a positive defect's levels and raises a negative one's. No value has vibrations or temperature. The electrode has drawn O outwards, so that the oxide's outer layers are rebuilt and have O vacancies of their own. The site lies in the electrode's outer plane at interface 1, where Ti113 had five N and one O."], "members": [{"member": "Al", "note": "The clean oxide has filled states of its own in its gap, 0.6 eV under the Fermi level in r²SCAN.", "HSE06": 1.55, "LAK": 1.46, "r²SCAN": 1.47, "PBEsol": 1.6}, {"member": "La", "note": "In r²SCAN the bonding also changed over 5 Å from the defect (Hf134–O137), which is particular to this model, and the bands' shifts include that dipole. Atoms there moved by up to 1.2 Å, so in another cell the energy could differ by half an eV or more. The clean oxide has filled states of its own in its gap, 0.6 eV under the Fermi level in r²SCAN.", "HSE06": 0.81, "LAK": 0.89, "r²SCAN": 0.74, "PBEsol": 0.74}, {"member": "Si", "note": "The clean oxide has filled states of its own in its gap, 0.6 eV under the Fermi level in r²SCAN.", "HSE06": 3.65, "LAK": 3.72, "r²SCAN": 3.63, "PBEsol": 3.34}, {"member": "a vacancy", "note": "The clean oxide has filled states of its own in its gap, 0.6 eV under the Fermi level in r²SCAN.", "HSE06": 4.06, "LAK": 3.71, "r²SCAN": 4.27, "PBEsol": 4.72}], "agreement": {"margin": 0.05, "all methods": {"on_each_member's_sign": {"agree": 4, "disagree": 0}, "on_each_pair's_order": {"agree": 5, "disagree": 0, "too_close_to_tell": 1}}, "LAK against HSE06": {"on_each_member's_sign": {"agree": 4, "disagree": 0}, "on_each_pair's_order": {"agree": 5, "disagree": 0, "too_close_to_tell": 1}, "mean_difference": -0.0725, "mean_absolute_difference_as_percent_of_the_mean_size": 5.9, "mean_absolute_difference_in_changes_between_members_as_percent_of_their_mean_size": 12.2}, "r²SCAN against HSE06": {"on_each_member's_sign": {"agree": 4, "disagree": 0}, "on_each_pair's_order": {"agree": 6, "disagree": 0}, "mean_difference": 0.01, "mean_absolute_difference_as_percent_of_the_mean_size": 3.8, "mean_absolute_difference_in_changes_between_members_as_percent_of_their_mean_size": 7.8}, "PBEsol against HSE06": {"on_each_member's_sign": {"agree": 4, "disagree": 0}, "on_each_pair's_order": {"agree": 6, "disagree": 0}, "mean_difference": 0.0825, "mean_absolute_difference_as_percent_of_the_mean_size": 10.8, "mean_absolute_difference_in_changes_between_members_as_percent_of_their_mean_size": 25.6}}}, {"quantity": "the shift of the electron barrier at the nearer interface, in eV", "methods_and_checks": ["Plane-wave PAW DFT, with waves that fade out about a cutoff of 510 eV and end at 561, a shifted 2×2×1 k-mesh and 0.2 eV of Gaussian smearing, extrapolated to none. The meta-GGA r²SCAN relaxed all the atoms, and so did the screened hybrid HSE06 for a defect that was put over 3.5 Å into the oxide. The other values, with the meta-GGA LAK's and the GGA PBEsol's, are single points on r²SCAN's structures. Each functional's last run had a search for lower electronic states, and a free spin unless a note says otherwise. A hybrid gives the oxide the widest gap of these, and is the least suited to the metal. Against 10 measured barriers for electrons, in stacks with stoichiometric interfaces, HSE06 was 1.34 eV off on average (42% of their size), mostly too low. That failed our check, as it did no better between like cases than predicting no change. Against 8 measured barriers for electrons, in stacks with oxidised interfaces, HSE06 was 0.80 eV off on average (25% of their size), mostly too low. That failed our check, as it did no better between like cases than predicting no change. A defect's shift of the barrier had the measured sign in 9 of 9 cases in HSE06, as a median over sites, though 7 of those medians were under 0.1 eV. No formation energy or size of a shift was checked. The cell is neutral, so any charge on the defect comes from the electrodes, whose Fermi level sets it. Every value is for this cell's 9.4 × 10¹³ defects per cm², with no correction to a lone defect. Inside the oxide that density favours smaller charges, lowers a positive defect's levels and raises a negative one's. No value has vibrations or temperature. The electrode has drawn O outwards, so that the oxide's outer layers are rebuilt and have O vacancies of their own. The site lies in the electrode's outer plane at interface 1, where Ti113 had five N and one O."], "members": [{"member": "Al", "note": "The clean oxide has filled states of its own in its gap, 0.6 eV under the Fermi level in r²SCAN.", "HSE06": -0.01, "LAK": -0.01, "r²SCAN": -0.01, "PBEsol": -0.01}, {"member": "La", "note": "In r²SCAN the bonding also changed over 5 Å from the defect (Hf134–O137), which is particular to this model, and the bands' shifts include that dipole. Atoms there moved by up to 1.2 Å, so in another cell the energy could differ by half an eV or more. The clean oxide has filled states of its own in its gap, 0.6 eV under the Fermi level in r²SCAN.", "HSE06": -0.14, "LAK": -0.13, "r²SCAN": -0.12, "PBEsol": -0.1}, {"member": "Si", "note": "The clean oxide has filled states of its own in its gap, 0.6 eV under the Fermi level in r²SCAN.", "HSE06": -0.1, "LAK": -0.09, "r²SCAN": -0.09, "PBEsol": -0.08}, {"member": "a vacancy", "note": "The clean oxide has filled states of its own in its gap, 0.6 eV under the Fermi level in r²SCAN.", "HSE06": 0.44, "LAK": 0.43, "r²SCAN": 0.42, "PBEsol": 0.39}], "agreement": {"margin": 0.02, "all methods": {"on_each_member's_sign": {"agree": 3, "disagree": 0, "too_close_to_tell": 1}, "on_each_pair's_order": {"agree": 5, "disagree": 0, "too_close_to_tell": 1}}, "LAK against HSE06": {"on_each_member's_sign": {"agree": 3, "disagree": 0, "too_close_to_tell": 1}, "on_each_pair's_order": {"agree": 6, "disagree": 0}, "mean_difference": 0.0025, "mean_absolute_difference_as_percent_of_the_mean_size": 4.3, "mean_absolute_difference_in_changes_between_members_as_percent_of_their_mean_size": 3.8}, "r²SCAN against HSE06": {"on_each_member's_sign": {"agree": 3, "disagree": 0, "too_close_to_tell": 1}, "on_each_pair's_order": {"agree": 6, "disagree": 0}, "mean_difference": 0.0025, "mean_absolute_difference_as_percent_of_the_mean_size": 7.2, "mean_absolute_difference_in_changes_between_members_as_percent_of_their_mean_size": 7.1}, "PBEsol against HSE06": {"on_each_member's_sign": {"agree": 3, "disagree": 0, "too_close_to_tell": 1}, "on_each_pair's_order": {"agree": 5, "disagree": 0, "too_close_to_tell": 1}, "mean_difference": 0.0025, "mean_absolute_difference_as_percent_of_the_mean_size": 15.9, "mean_absolute_difference_in_changes_between_members_as_percent_of_their_mean_size": 15.8}}}]}